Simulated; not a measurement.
{"formula": "GeNb2O6", "space_group": "C2/c", "property": "Seebeck coefficient against doping and temperature", "of": {"carriers": "electrons"}, "method": {"name": "Boltzmann equation at a constant relaxation time, on HSE06's bands with spin–orbit coupling, as our own script fitted them to its levels and r²SCAN's", "program": "The DFT code and BoltzTraP2 26.3.1", "known_error": "In our only tests with gaps over 1 eV in r²SCAN, on three oxides and TiCoSb, whose gaps reach 2.2 eV, it fell short of all 14 measured coefficients, typically by a third. Our checks add no k-points between the lines that a note describes, so a value can occasionally be off by several times what they show, above all where many bands cross near an edge, as in a supercell."}, "notes": ["Each mass is that of one parabolic band with as many electrons and the same conductivity or Seebeck coefficient.", "The values without an axis are for grains of all orientations side by side. In so low a symmetry the axes are the conductivity's principal ones, which are found anew at each doping and temperature.", "While one sign of carrier conducts, the coefficient depends on how the relaxation time changes with energy, and not on its length. The second set of values has scattering in proportion to the density of states, which in doped crystals missed measurements by more, nearly always falling short, and sometimes had the wrong sign.", "Doping only moves the Fermi level in the static crystal's bands, which is crude at 10²¹ per cm³. Phonon drag and polarons are left out, and whether the crystal can be so doped or so heated isn't calculated.", "The remaining notes are on the crystal's structure and ground state.", "The gap in r²SCAN is typically 20 to 30% too narrow, by our tests."], "caution": "Some of these results are doubtful; see the notes after them.", "values": {"net_doping_per_cm3": [1e+18, 1e+19, 1e+20, 1e+21], "seebeck_coefficient_microvolt_per_K": {"300 K": [-664, -466, -271, -102], "600 K": [-747, -549, -351, -162], "900 K": [-792, -593, -395, -201]}, "seebeck_coefficient_with_scattering_by_density_of_states_microvolt_per_K": {"300 K": [-608, -410, -215, -45], "600 K": [-696, -498, -301, -118], "900 K": [-752, -554, -357, -169]}, "seebeck_coefficient_by_axis_microvolt_per_K": {"best conducting": {"300 K": [-680, -482, -287, -117], "600 K": [-755, -557, -359, -164], "900 K": [-789, -590, -392, -194]}, "second": {"300 K": [-655, -457, -261, -90], "600 K": [-744, -546, -349, -164], "900 K": [-800, -602, -404, -214]}, "third": {"300 K": [-654, -456, -261, -89], "600 K": [-736, -538, -340, -151], "900 K": [-783, -584, -386, -193]}}, "conductivity_over_relaxation_time_1e18_per_ohm_m_s": {"300 K": [0.016, 0.16, 1.6, 12], "600 K": [0.011, 0.11, 1.1, 9.2], "900 K": [0.0083, 0.083, 0.82, 7.4]}, "conductivity_over_relaxation_time_by_axis_1e18_per_ohm_m_s": {"best conducting": {"300 K": [0.019, 0.19, 1.8, 16], "600 K": [0.014, 0.14, 1.4, 12], "900 K": [0.011, 0.11, 1.1, 9.8]}, "second": {"300 K": [0.018, 0.18, 1.7, 13], "600 K": [0.012, 0.12, 1.1, 9.5], "900 K": [0.0089, 0.089, 0.88, 8.0]}, "third": {"300 K": [0.011, 0.11, 1.1, 7.9], "600 K": [0.007, 0.07, 0.69, 5.6], "900 K": [0.0051, 0.051, 0.5, 4.4]}}, "fermi_level_above_the_conduction_band_bottom_eV": {"300 K": [-0.14, -0.08, -0.02, 0.07], "600 K": [-0.34, -0.22, -0.1, 0.03], "900 K": [-0.56, -0.39, -0.21, -0.01]}, "conductivity_mass_in_electron_masses": {"300 K": [1.8, 1.8, 1.8, 2.3], "600 K": [2.6, 2.6, 2.6, 3.1], "900 K": [3.4, 3.4, 3.4, 3.8]}, "seebeck_mass_in_electron_masses": {"300 K": [3.8, 3.8, 3.8, 3.7], "600 K": [3.6, 3.6, 3.6, 3.4], "900 K": [3.4, 3.4, 3.3, 3.2]}, "highest_power_factor_over_relaxation_time_1e10_W_per_m_K2_s": {"300 K": 15, "600 K": 24, "900 K": 30}, "doping_at_that_power_factor_per_cm3": {"300 K": 4e+20, "600 K": 8e+20, "900 K": 1e+21}, "seebeck_coefficient_at_that_power_factor_microvolt_per_K": {"300 K": -163, "600 K": -183, "900 K": -201}, "gap_of_these_bands_eV": 2.73}, "structure": {"cell": {"a": 16.8, "b": 4.887, "c": 5.552, "beta": 90.51}, "sites": [["Ge", "4e", 0, 0.1832, 0.25], ["Nb", "8f", 0.1682, 0.2432, 0.6785], ["O", "8f", 0.0685, 0.0801, 0.6006], ["O", "8f", 0.142, 0.4567, 0.9356], ["O", "8f", 0.2183, 0.0633, 0.3496]], "relaxed_in": "r²SCAN", "starting_structure": "a calculated one from the Open Quantum Materials Database"}, "ground_state": {"method": "r²SCAN", "program": "dft", "energy_above_hull_meV_per_atom": 23, "magnetic_order": "none"}, "notes_on_the_results": {"notes": ["The bands are r²SCAN's, corrected by a fit to HSE06's own levels at 39 k-points. Near the edges the fit misses a point that is left out of it by about 1 meV, on average.", "The bands have a gap of 2.73 eV, against a gap of 2.11 eV in r²SCAN with spin–orbit coupling.", "Within 0.3 eV of their bottom, the conduction bands have minima at a point near k = (0.96, 0.27, 0.18) (4 valleys), at the zone-boundary point k = (1, 0, 0) (one valley, 0.11 eV higher), at a point near k = (0.99, 0.13, 0) (2 valleys, 0.19 eV higher), at a point near k = (0.86, 0, 0.14) (2 valleys, 0.24 eV higher) and further off at other points. Here k is in the reciprocal axes of the conventional cell. Valleys with a barrier of under 15 meV between them count as one. Where two bands cross, the interpolation can make the crossing look like a valley.", "The sums count the calculated bands' states within 1.2 eV of the band edges, with BoltzTraP2's limit on the Fermi function's argument (fd._FD_XMAX) set to 60. For the second set, our script finds the mean squared velocity at each energy in bins of 0.005 meV, on up to eight randomly shifted k-meshes.", "BoltzTraP2 interpolated the bands from 1,327 k-points that symmetry leaves distinct, and misses further points near the edges by about 1 meV. The crystal's lattice planes lie up to 8.4 Å apart, so each k-point near a band edge was put on a line of 16 across the zone, at right angles to those planes. As a check, the sums were repeated with lines of half as many, and with a Fourier series that is smoother from one line to the next, each time with other random shifts. That changes the given tables of Seebeck coefficients and conductivities by 1% or less, with a coefficient's size taken as at least 86 μV/K and at most 500.", "The highest power factor is sought among the dopings of 10¹⁷ to 10²¹ per cm³ that give the coefficient the carriers' own sign, and leave the Fermi level within 0.5 eV of the gap. At 900 K it is still rising at one of those limits.", "The remaining notes are on the crystal's structure and ground state.", "Another structure of this formula, one built by analogy with a form of SnNb₂O₆, in space group Cc, lies 6 meV per atom below the crystal."]}, "run_times": {"this_property": ["r²SCAN+SOC single point with band energies, 6 runs (18 atoms, 36 k-points): from 13 s (bands at 9 k-points) to 40 s (bands at 57 k-points) on 16 vCPUs (Intel Xeon), summing to 2.8 min.", "Gaussian-process model of a hybrid's correction to the bands, 3 runs: 2 s each on 4 vCPUs (AMD EPYC), summing to 6 s.", "HSE06+SOC single point with band energies, 3 runs (18 atoms, 25 k-points, light settings): from 87 s to 2.5 min (both of those: bands at 9 k-points) on 16 vCPUs, summing to 5.5 min.", "r²SCAN+SOC single point with band energies, 12 runs (18 atoms, 36 k-points): from 52 s to 2.9 min (both of those: bands at 94 k-points) on 16 vCPUs (Intel Xeon), summing to 16 min.", "BoltzTraP2, band interpolation and Boltzmann transport, 3 runs (18 atoms, 8 bands): from 24 s to 33 s (both of those: 1,327 irreducible k-points) on 4 vCPUs (AMD EPYC), summing to 83 s.", "BoltzTraP2, band interpolation and search for valleys (18 atoms, 8 bands, 211 irreducible k-points): 5 s on 4 vCPUs (AMD EPYC).", "Together these used 6.5 vCPU-hours."]}}